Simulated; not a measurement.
{"what": "Modifying a surface, as before an etch: added HCl, on GaN(0001), with NH₂ on three in four of the top Ga atoms and NH₃ on the rest", "coverage": "4 HCl molecules in the cell, which is 3.8 per nm², or 1/3 for each (1×1) cell of the unreconstructed face", "series": "The coverage changes, through 1, 2, 4, 6 and 8 in the cell.", "method": "Plane-wave PAW DFT in our DFT code, with a smooth cutoff centred on 570 eV, a Γ-centred 2×2 mesh, a dipole correction, and Gaussian smearing of 0.02 eV, extrapolated to zero. Slabs and gases were relaxed in r²SCAN+rVV10. RPBE, rev-vdW-DF2 and HSE06 are single points on the r²SCAN+rVV10 structures and lattice, and of those only rev-vdW-DF2 has dispersion. The cell keeps the untreated lattice, so a modified layer can be strained. Energies have no zero-point, thermal or spin–orbit terms, and none is a barrier. Each slab's energy had a search for lower electronic states, spin-polarised ones included (a lighter one in HSE06). Each gas is the lowest of a few shapes, in each functional's own lowest spin, which needn't be the measured ground state.", "starting_surface": "Ga₄₈H₃₆N₆₀, over 104.9 Å². The slab was cut from the bulk crystal, with 4 bilayers, and H on three in four of the back's N atoms, which fills its bands. The lowest 2 bilayers and those H are held. The best arrangements from annealing with the learned potential PET-MAD-S were at most 0.01 eV lower in DFT. The slab is undoped, so the field of the crystal's spontaneous polarisation isn't screened by carriers.", "search": "Basin hopping with short anneals, on the learned potentials PET-MAD-XS and PET-MAD-S (1.6), which have no spin, tried 7,518 structures, with the added atoms on the surface, in its bonds and beneath it. From the lowest, 200 more were tried on another learned potential. The lowest structures on like materials, at a neighbouring coverage (after a further search) and with other added elements were also tried here, first on a learned potential. The structure shown was missed by this coverage's own search, and made from the lowest on a material with other elements of the same groups. The surface's own atoms could move, but none was added or lost. A structure didn't count if a molecule had come off (but for a hydride that hydrogen bonds hold), if two like added atoms had bonded, if one lay among the held atoms, or if it stood over 6 Å above the starting top. DFT calculated 23 of them and relaxed 21, with PET-MAD-S choosing the optimiser's steps. The lowest in this cell needn't be the real surface's form, nor one that it can reach.", "known_errors": "This surface's values haven't been checked against measurements. On elemental metals, r²SCAN+rVV10 overbound 14 measured adatoms by a mean 12% of their bonds (0.41 eV), and RPBE erred by 5%. Against nine measured enthalpies of reactions among main-group gases, the bare electronic energies were off by a mean 2% (0.16 eV) in r²SCAN+rVV10, 8% in RPBE, 5% in rev-vdW-DF2 and 2% in HSE06. Against four of tungsten's fluorides, which also lack spin–orbit coupling, r²SCAN+rVV10 overbound by a mean 7% (0.9 eV). Removal energies haven't been checked against measurements, and aren't etch rates. They can jump by several eV between coverages, with how well the hole heals. Of about 1,600 whose remaining atoms another calculation also reached, a fifth were over 10% lower with the rest in its lowest known form. RPBE's removal energies can be far below the others'. In one test each on Si, TiN and HfO₂, relaxing the slabs in RPBE at its own volume raised them by 1, 5 and 19% (up to 0.65 eV), which closed under a fifth of that difference. A second search, twice as hard and from another seed, ended over 0.05 eV a cell above or below the first in 3 of 78 plain overlayers, and in 33 of 76 rebuilt layers. Those 33 differed by a median 3% of the mean reaction energy (0.04 eV), and four by over 10%. On the same structures and one k-point, VASP differed from our DFT code by a mean 0.7% in both 173 reaction energies (0.01 eV) and 100 removal energies (0.03 eV). Lower structures can still have been missed. A rebuilt layer's shift of levels depends on the structure that its search ended in, which all the methods share. In 76 such layers a second search moved it by a mean 22% (0.24 eV) in r²SCAN+rVV10, and by up to 2 eV, with a change of sign. It moved 78 plain overlayers' shifts by a mean 4%, and seven of those by 0.05 to 0.5 eV.", "lowest_structure_in_r²SCAN+rVV10": "Back bonds broken in the cell: 3. Added atoms that lie beneath a neighbour, other than H on N, O or a halogen: 0. Atoms other than H, N, O, S and halogens that lie over 1.2 Å from the starting places that they best match: 1 Ga (up to 4.8 Å; 1 lifted by over 1.5 Å, and at most 3.0). Still whole: 0 of the 4 HCl. New bonds to the starting surface's terminal groups aren't counted, though those can take part. Formed, and still on the surface: 2 NH₃ (1 bonded to an atom of the surface).", "reaction_energies_eV (negative is downhill)": [{"reaction": "HCl(g) → HCl(surface, split or whole)", "mean_from_the_starting_surface": {"r²SCAN+rVV10": -1.55, "RPBE": -1.11, "rev-vdW-DF2": -1.45, "HSE06": -1.38}, "methods_on_its_sign": "they agree", "mean_from_2_to_4_in_the_cell": {"r²SCAN+rVV10": -1.52, "RPBE": -1.07, "rev-vdW-DF2": -1.44, "HSE06": -1.3}}], "taking_off_an_atom": {"about": "The energy to take one atom of the surface into the gas, alone or with ligands from within 5 Å. PET-MAD-S ranked up to 12 unlike atoms that have enough within that reach, mostly with only their own and the nearest others, and DFT relaxed what the easiest of those left behind. That had no further search, so each value is an upper bound on its reaction's energy in this cell. A lone atom was taken from a modified site. Bonds and moves are net changes, since a like atom can drop into the hole. Only these products were tried.", "from_this_surface": [{"leaves_as": "GaCl₃(g)", "its_unpaired_electrons_in_r²SCAN+rVV10": 0, "energy_eV": {"r²SCAN+rVV10": 3.85, "RPBE": 1.69, "rev-vdW-DF2": 3.4, "HSE06": 2.9}, "methods_on_the_sign": "they agree", "bonds_cut": {"Ga–N": 4}, "its_ligands": "It had 1 of its 3 ligands, and took 2 from other atoms.", "atoms_tried": 1, "largest_move_of_the_rest_Å": 3.37}, {"leaves_as": "NH₃(g)", "its_unpaired_electrons_in_r²SCAN+rVV10": 0, "energy_eV": {"r²SCAN+rVV10": 0.76, "RPBE": 0.22, "rev-vdW-DF2": 0.7, "HSE06": 0.58}, "methods_on_the_sign": "they agree", "bonds_cut": {"Ga–N": 1, "N–H": 1}, "net_bonds_gained_by_the_rest": {"Ga–Cl": 1}, "its_ligands": "It had 2 of its 3 ligands, and took 1 from other atoms.", "atoms_tried": 12, "largest_move_of_the_rest_Å": 2.75, "with_the_rest_in_its_lowest_known_form": {"about": "Another calculation reached a lower structure of the remaining atoms, by taking NH₃ off the surface with added HCl (4 in the cell), in another structure of that surface. Getting there from this one may take several hops, which weren't calculated.", "energy_eV": {"r²SCAN+rVV10": 0.57, "RPBE": -0.09, "rev-vdW-DF2": 0.49, "HSE06": 0.35}}}]}, "the_modified_layer": {"about": "All in r²SCAN+rVV10, as means over each group. For the surface's own atoms, two numbers are the values before and after the modification. Bonds are judged by distance. A back bond joins two of the starting surface's atoms, other than H and terminal groups, and counts as broken once it's 25% longer or another atom has gone into it. ICOHP (more negative for a stronger covalent bond, and not a bond energy) and the bond order ICOBI come from our DFT code's own, still provisional projection, and compare only between bonds of the same elements. Bader's charges are left out where their basins are in doubt. Löwdin's depend on the projection, and show only trends.", "added_atoms": [{"atoms": "2 Cl, held by hydrogen bonds alone", "Bader_charge_e": -0.78, "Löwdin_charge_e": -0.64}, {"atoms": "2 Cl, bonded to 1 Ga", "height_over_those_Å": 1.87, "Bader_charge_e": -0.69, "Löwdin_charge_e": -0.38, "Cl–Ga": {"length_Å": 2.314, "range_Å": [2.25, 2.38], "ICOHP_eV": -5.21, "ICOBI": 0.64}}, {"atoms": "4 H, bonded to 1 N", "height_over_those_Å": 0.35, "Bader_charge_e": 0.4, "Löwdin_charge_e": 0.32, "H–N": {"length_Å": 1.022, "ICOHP_eV": -9.05, "ICOBI": 0.85}}], "lowest_and_highest_added_atom_over_the_starting_top_Å": [-2.81, 2.46], "mean_distance_to_the_nearest_like_added_atom_Å": {"Cl": 3.98, "H": 2.88}, "the_surface's_atoms": [{"atoms": "1 Ga, bonded to 1 Cl of the added atoms", "rise_Å": -0.08, "Bader_charge_e": [1.67, 1.67], "change_of_Löwdin_charge_e": -0.05, "back_bonds_an_atom": {"before": 3.0, "kept": 3.0}, "kept_back_bonds": {"to": "N", "length_Å": [1.949, 1.92], "ICOHP_eV": [-5.63, -5.9], "ICOBI": [0.662, 0.699]}}, {"atoms": "1 lifted Ga, bonded to 1 Cl of the added atoms", "rise_Å": 3.0, "Bader_charge_e": [1.68, 1.77], "change_of_Löwdin_charge_e": 0.04, "back_bonds_an_atom": {"before": 3.0, "kept": 0.0, "broken": 3.0}}, {"atoms": "3 N, bonded to 1 H of the added atoms", "rise_Å": -0.01, "Bader_charge_e": [-1.54, -1.42], "change_of_Löwdin_charge_e": 0.09, "back_bonds_an_atom": {"before": 2.7, "kept": 2.0, "broken": 0.7}, "kept_back_bonds": {"to": "Ga", "length_Å": [1.95, 1.946], "ICOHP_eV": [-5.65, -5.62], "ICOBI": [0.662, 0.651]}}, {"atoms": "1 lifted N, bonded to 1 H of the added atoms", "rise_Å": 2.47, "Bader_charge_e": [-1.3, -1.13], "change_of_Löwdin_charge_e": 0.06}], "broken_back_bonds_in_the_cell": 3, "held_by_hydrogen_bonds_alone": {"NH₃": 1, "Cl⁻": 2}}, "levels_eV": {"about": "The edges are the highest filled and lowest empty levels on the mesh, from the vacuum over the top face. The whole slab's are often states of its untreated back, so the upper half's take only levels with a third or more of their weight above about the starting slab's middle, and can jump by 1 eV or more as a level crosses that share. They are a thin slab's, which may be surface states, and aren't the bulk's ionisation energy or electron affinity.", "edges": {"r²SCAN+rVV10": {"before": {"whole_slab": [-5.29, -2.61], "upper_half": [-5.29, -1.78]}, "after": {"whole_slab": [-6.29, -3.93], "upper_half": [-6.29, -3.04]}}, "HSE06": {"before": {"whole_slab": [-5.84, -2.39], "upper_half": [-5.84, -1.61]}, "after": {"whole_slab": [-6.88, -3.75], "upper_half": [-6.88, -2.9]}}}, "rise_of_the_vacuum_level_over_the_held_atoms'_potential": {"r²SCAN+rVV10": 1.33, "RPBE": 1.34, "rev-vdW-DF2": 1.28, "HSE06": 1.38}}, "other_structures": {"others_that_r²SCAN+rVV10_relaxed_to_within_0.01_to_0.2_eV_a_cell": 6, "some_with_other_sites_or_bonds (which needn't be the next lowest)": [{"r²SCAN+rVV10_energy_above_this_one_eV_a_cell": 0.1, "added_atoms": "4 H bonded to 1 N; 3 Cl bonded to 1 Ga; 1 Cl held by hydrogen bonds alone. Broken bonds of the surface's own: 3."}, {"r²SCAN+rVV10_energy_above_this_one_eV_a_cell": 0.51, "added_atoms": "4 H bonded to 1 N; 2 Cl bonded to 1 Ga; 2 Cl held by hydrogen bonds alone. Broken bonds of the surface's own: 0."}]}, "structure": {"about": "Relaxed in r²SCAN+rVV10, in Cartesian Å, and without its 57 deepest atoms.", "cell": [[11.006, 0.0, 0.0], [-5.503, 9.531, 0.0], [0.0, 0.0, 31.0]], "added": ["H 7.15 5.41 16.29", "Cl -0.42 3.25 15.85", "Cl 3.61 6.58 15.78", "Cl 4.67 1.68 14.40", "H 8.33 2.63 13.56", "Cl 1.86 9.38 13.56", "H 5.55 1.73 11.06", "H 3.98 0.85 11.02"], "others": ["H 2.99 4.28 16.76", "H 6.81 3.83 16.17", "H 1.67 3.51 16.09", "H 8.35 4.32 16.04", "N 2.67 3.77 15.95", "H 3.22 2.91 15.84", "N 7.39 4.56 15.78", "Ga 2.87 4.88 14.28", "H 7.31 5.75 13.98", "H 7.33 3.85 13.96", "H -0.74 4.32 13.93", "H -0.47 2.03 13.93", "H 3.99 7.71 13.87", "H 1.23 0.27 13.80", "H 1.79 7.07 13.78", "H 1.09 3.16 13.78", "H -0.34 8.70 13.72", "H 9.30 1.01 13.69", "H 5.26 5.32 13.69", "H -0.84 7.09 13.69", "H -3.57 7.37 13.66", "H 6.70 2.38 13.65", "H 4.83 3.73 13.61", "H 2.57 2.53 13.59", "H 2.81 0.57 13.58", "H -1.95 8.35 13.57", "H -1.88 5.39 13.53", "H 5.57 7.45 13.49", "H 4.91 9.02 13.49", "H 0.73 5.84 13.47", "N 1.72 6.16 13.33", "N 4.56 4.68 13.33", "N 7.42 3.04 13.32", "N -1.00 8.03 13.31", "N 7.11 6.48 13.29", "N -3.45 9.47 13.29", "N 1.98 3.31 13.29", "N 10.16 1.34 13.27", "N -0.96 5.06 13.26", "N 4.74 8.02 13.26", "Ga 1.79 0.02 11.42", "Ga 7.32 6.37 11.42", "Ga -0.89 1.60 11.41", "Ga -0.91 4.78 11.39", "Ga 1.84 6.31 11.37", "Ga 4.56 4.69 11.36", "Ga 1.90 3.17 11.35", "Ga 7.38 3.23 11.34", "Ga -0.92 7.94 11.33", "Ga 1.85 9.50 11.32", "Ga 4.58 7.94 11.31", "N 6.42 4.77 10.76", "N 3.67 6.35 10.76", "N 0.92 7.92 10.75", "N -1.82 3.18 10.73", "N -1.85 6.37 10.73", "N 0.92 1.60 10.73", "N 6.51 1.61 10.73", "N 0.90 4.76 10.73", "N 6.41 7.96 10.73", "N 3.67 3.17 10.72", "N 9.17 0.01 10.72", "N -1.89 9.48 10.69", "Ga 3.67 3.17 8.84", "Ga 6.42 4.77 8.80", "Ga 0.92 1.60 8.80", "Ga 3.67 6.34 8.79", "Ga 0.92 4.75 8.79", "Ga -1.84 6.35 8.79", "Ga -4.58 7.95 8.79", "Ga -1.82 3.18 8.79", "Ga 0.92 7.93 8.78", "Ga 9.18 0.01 8.77", "Ga 6.41 1.60 8.76", "Ga 3.66 0.01 8.75", "N 1.83 9.53 8.15", "N 4.58 7.94 8.15", "N 7.34 3.18 8.15", "N 1.83 6.35 8.15", "N -0.92 7.94 8.14", "N 7.33 6.35 8.14", "N -0.92 4.77 8.14", "N 4.59 4.76 8.14", "N 4.59 1.59 8.14", "N -0.91 1.59 8.14", "N 1.83 0.00 8.13", "N 1.83 3.17 8.13"]}, "run_times": ["r²SCAN+rVV10 relaxation of the starting surface in our DFT code, with other functionals' single points (144 atoms): 469 s on 16 vCPUs (AMD EPYC).", "r²SCAN+rVV10 relaxations of a gas in our DFT code, with other functionals' single points, 3 runs (2 to 4 atoms): 56 to 291 s each on 8 vCPUs (AMD EPYC).", "relaxations with the treatment undone, on the learned potential PET-MAD-S (1.6): 27 s on 16 vCPUs (AMD EPYC 9755).", "HSE06 single points in our DFT code, from r²SCAN+rVV10's states, 2 runs (144 to 152 atoms): 39 to 102 s each on one H100.", "basin hopping on the learned potentials PET-MAD-XS and PET-MAD-S (1.6), 4 runs (152 atoms): 4,115 to 6,144 s each on 16 vCPUs (Intel Xeon).", "random changes to structures, with no calculation: 15 s on 4 vCPUs (Intel Xeon).", "relaxations with a learned potential, and not DFT, 4 runs (152 atoms): 1 to 47 s each on one shared H100.", "r²SCAN+rVV10 relaxations of a coverage's candidates in our DFT code, with other functionals' single points, 3 runs (152 atoms): 995 to 2,693 s each on 16 vCPUs (AMD EPYC, AMD EPYC 9755).", "r²SCAN+rVV10 relaxations of the surfaces that products leave behind, in our DFT code, with other functionals' single points (148 atoms): 3,083 s on 16 vCPUs (AMD EPYC 9755)."]}